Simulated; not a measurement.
{"formula": "MgPd14Ga", "space_group": "P4/mmm", "property": "relaxed structure and formation energy", "method": {"name": "r²SCAN", "program": "dft", "known_error": "On alloys and other crystals with few anions or none in our tests, it missed measured formation enthalpies by 0.05 eV per atom and volumes by 1.5% on average. Its competing phases and elements may have used any of our builds. Put on one zero, their energies agreed within 0.13 meV per atom in nine of ten, but about one magnetic run in fifty ended in another state."}, "notes": ["A learned potential took the relaxation's first steps, and DFT finished it. No distortion of lower symmetry was looked for, except any that an order of spins or orbitals brings, so the crystal may be unstable against one.", "The hull is built from a list of measured and predicted phases of these elements, in the same method. Most of those were relaxed by a learned potential and then loosely by DFT, which in a few left the potential's cell as it was.", "In our tests the cohesive energies of 22 transition metals missed by 0.4 eV per atom on average, and a compound carries its elements' errors in proportion.", "The states at the Fermi level are averaged over about 0.1 eV.", "A label such as Pd1 counts that element's sites, in the structure's order.", "The formation energy is relative to hcp Mg, fcc Pd (ferromagnetic in r²SCAN, unlike the real metal; the moments lower that metal by about 10 meV per Pd atom) and α-Ga.", "Our list of phases has no other structure of this formula, so none was compared."], "values": {"formation_energy_eV_per_atom": -0.247, "energy_above_hull_meV_per_atom": 16, "cohesive_energy_eV_per_atom": 4.12, "band_gap_eV": 0.0, "states_at_fermi_level_per_eV_per_atom": 1.13, "unenhanced_sommerfeld_coefficient_mJ_per_K2_per_mol_of_atoms": 2.67, "density_g_per_cm3": 11.05, "volume_Å3_per_atom": 14.88, "magnetic_order": "none", "dimensions_of_bonding": 3, "is_polar": false, "nearest_neighbours_Å": {"Pd–Ga": 2.72, "Pd–Pd": 2.73, "Mg–Pd": 2.74}, "neighbours": {"Mg": "12 Pd (8 at 2.74 and 4 at 2.77 Å) [cuboctahedron]", "Pd1, Pd2 and Pd3": "12 Pd at 2.77 to 2.79 Å [cuboctahedron]", "Pd4": "8 Pd at 2.73 Å, 2 Mg at 2.77 Å and 2 Ga at 2.77 Å [cuboctahedron]", "Pd5": "1 Ga at 2.72 Å, 10 Pd at 2.73 to 2.79 Å and 1 Mg at 2.74 Å [cuboctahedron]", "Ga": "12 Pd (8 at 2.72 and 4 at 2.77 Å) [cuboctahedron]"}, "shortest_distances_of_other_pairs_Å": {"Mg–Ga": 3.92}, "lowest_mixture_of_other_formulas": [{"formula": "MgPd7", "space_group": "Fm-3m", "share_of_atoms": 0.5, "formation_energy_eV_per_atom": -0.263, "structure_is_by_analogy": true}, {"formula": "Pd5Ga", "space_group": "Pnma", "share_of_atoms": 0.375, "formation_energy_eV_per_atom": -0.351, "structure_is_by_analogy": true}, {"formula": "Pd", "share_of_atoms": 0.125}], "energy_above_that_mixture_meV_per_atom": 16}, "structure": {"cell": {"a": 5.539, "c": 7.761}, "sites": [["Mg", "1a", 0, 0, 0], ["Pd", "1b", 0, 0, 0.5], ["Pd", "1d", 0.5, 0.5, 0.5], ["Pd", "2e", 0, 0.5, 0.5], ["Pd", "2f", 0, 0.5, 0], ["Pd", "8r", 0.2518, 0.2518, 0.2454], ["Ga", "1c", 0.5, 0.5, 0]], "relaxed_in": "r²SCAN", "before_relaxation": {"source": "a calculated one from the Alexandria database", "space_group": "P4/mmm", "cell": {"a": 5.617, "c": 7.779}, "sites": [["Mg", "1a", 0, 0, 0], ["Pd", "1b", 0, 0, 0.5], ["Pd", "1d", 0.5, 0.5, 0.5], ["Pd", "2e", 0, 0.5, 0.5], ["Pd", "2f", 0, 0.5, 0], ["Pd", "8r", 0.2518, 0.2518, 0.2453], ["Ga", "1c", 0.5, 0.5, 0]]}}, "notes_on_the_results": {"notes": ["The relaxed crystal is itself among the listed phases, one from Alexandria.", "No lower state came from starting with parallel or opposed spins. The first, coarse run had moments, which died in the relaxation."]}, "run_times": {"relaxation_and_ground_state": ["The learned potential PET-MAD, first guess at the structure, which DFT may not use (16 atoms): 11 s on 4 vCPUs (AMD EPYC).", "r²SCAN single point, 19 runs (16 atoms): from 11 s (150 k-points, light settings) to 1.9 min (150 k-points, spin-polarised, light settings) on 4 vCPUs, summing to 13 min.", "r²SCAN relaxation, 2 runs (16 atoms, 150 k-points, spin-polarised, 4 steps): 37 to 88 s each on 4 vCPUs (Intel Xeon).", "r²SCAN single point with band energies (16 atoms, 245 k-points, bands at 100 k-points): 55 s on 4 vCPUs (Intel Xeon 6975P-C).", "Together these used 66 vCPU-minutes."]}}